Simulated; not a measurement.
{"formula": "LaAu2Sn2", "space_group": "P4/nmm", "property": "orbital make-up of the electronic states", "method": {"name": "r²SCAN, with Löwdin's projections of the states", "program": "our DFT code", "known_error": "In our tests on 61 crystals, our DFT code and VASP agreed within 0.05 eV on a centre and 1 point on a share nine times in ten, but another choice of orbitals often changes a share by 10 to 60% of itself, and typically moves a centre by 0.1 eV, or by 0.3 for an early metal's d and 0.7 for a metal's p."}, "notes": ["Our DFT code projects the states on free atoms' orbitals, made orthogonal by Löwdin's method, and our own script averages over energy, so counts and shares are approximate.", "A shell's centre is the mean energy of the middle 80% of its filled states, over all its element's atoms, and its marks are the means around their 10% and 90% points. Its count includes its share of the bonds, so a formally empty shell has one too.", "Energies are from the Fermi level, and states are counted down to −12 eV, or −17 for La 5d, Sn 5s and Sn 5p. A shell may have gaps between its marks, so its centre is a mean and needn't be a level. Weight in a distant band can pull a mark far out, and the centre too.", "Densities of states are of both spins, and are converged to about 5%, except beside narrow peaks and in dips. Those at the Fermi level are averaged over about 0.1 eV, so beside a steep edge they take in its tail.", "The rest of the states lies in shells that aren't named, such as most elements' outer s, or in no orbital, as between the atoms. Most metals' empty p shells aren't projected on, so their neighbours' counts and shares take in part of that weight.", "The d shell of La is wide enough to take in part of the neighbours' states, so its weight in the filled states and at the Fermi level can be too high.", "The f shell of La is empty in the free atom, so its count is mixed in from other states, and its weight in the filled states and at the Fermi level depends much on the projection.", "These states are calculated without spin–orbit coupling, which would split Au 5d and Sn 5p."], "values": {"filled_shells": {"La 5d": {"electrons_per_atom": 2.1, "centre_eV": -2.36, "lower_mark_eV": -7.1, "upper_mark_eV": -0.3}, "La 4f": {"electrons_per_atom": 0.2, "centre_eV": -1.58, "lower_mark_eV": -5.3, "upper_mark_eV": -0.1}, "Au 5d": {"electrons_per_atom": 9.6, "centre_eV": -5.22, "lower_mark_eV": -6.3, "upper_mark_eV": -3.8}, "Sn 5s": {"electrons_per_atom": 1.5, "centre_eV": -7.68, "lower_mark_eV": -10.0, "upper_mark_eV": -2.3}, "Sn 5p": {"electrons_per_atom": 2.9, "centre_eV": -3.34, "lower_mark_eV": -6.7, "upper_mark_eV": -0.7}}, "states_at_the_fermi_level_per_eV_per_atom": 0.4, "mean_states_per_eV_per_atom_in_ranges_from_the_fermi_level": {"−1.5 to 0 eV": 0.46, "−0.3 to 0 eV": 0.41, "0 to 0.3 eV": 0.37, "0 to 1.5 eV": 0.72}, "shares_at_the_fermi_level_percent": {"Sn 5p": 37, "La 5d": 32, "Au 5d": 10, "La 4f": 7, "Sn 5s": 5, "the rest": 10}, "states_at_the_fermi_level_per_eV_per_atom_of_its_element": {"La 5d": 0.63, "La 4f": 0.13, "Au 5d": 0.097, "Sn 5s": 0.052, "Sn 5p": 0.37}}, "structure": {"origin_choice": 2, "cell": {"a": 4.676, "c": 11.2}, "sites": [["La", "2c", 0.25, 0.25, 0.2338], ["Au", "2a", 0.75, 0.25, 0], ["Au", "2c", 0.25, 0.25, 0.6353], ["Sn", "2b", 0.75, 0.25, 0.5], ["Sn", "2c", 0.25, 0.25, 0.8709]], "relaxed_in": "r²SCAN", "starting_structure": "a calculated one from the Open Quantum Materials Database"}, "ground_state": {"method": "r²SCAN", "program": "our DFT code", "energy_above_hull_meV_per_atom": 0, "magnetic_order": "none"}, "notes_on_the_results": {"notes": ["Within 1.5 eV of the Fermi level the density of states, per eV and atom and averaged over about 0.1 eV, is highest (5.87) at the upper end of that range. Within 1.5 eV of the Fermi level it is lowest (0.16) at +0.60 eV."]}, "run_times": {"this_property": ["Our DFT code, r²SCAN single point with density of states (10 atoms, 256 k-points, 1,176-point k-mesh for the density of states): 25 s on 16 vCPUs (AMD EPYC)."]}}